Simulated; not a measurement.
{"formula": "Sc2CoSn2", "space_group": "I4_1/amd", "property": "orbital make-up of the electronic states", "method": {"name": "r²SCAN, with Löwdin's projections of the states", "program": "our DFT code", "known_error": "In our tests on 61 crystals, our DFT code and VASP agreed within 0.05 eV on a centre and 1 point on a share nine times in ten, but another choice of orbitals often changes a share by 10 to 60% of itself, and typically moves a centre by 0.1 eV, or by 0.3 for an early metal's d and 0.7 for a metal's p."}, "notes": ["Our DFT code projects the states on free atoms' orbitals, made orthogonal by Löwdin's method, and our own script averages over energy, so counts and shares are approximate.", "A shell's centre is the mean energy of the middle 80% of its filled states, over all its element's atoms, and its marks are the means around their 10% and 90% points. Its count includes its share of the bonds, so a formally empty shell has one too.", "Energies are from the Fermi level, and states are counted down to −12 eV, or −17 for Sc 3d, Sn 5s and Sn 5p. A shell may have gaps between its marks, so its centre is a mean and needn't be a level. Weight in a distant band can pull a mark far out, and the centre too.", "Densities of states are of both spins, and are converged to about 5%, except beside narrow peaks and in dips. Those at the Fermi level are averaged over about 0.1 eV, so beside a steep edge they take in its tail.", "The rest of the states lies in shells that aren't named, such as most elements' outer s, or in no orbital, as between the atoms. Most metals' empty p shells aren't projected on, so their neighbours' counts and shares take in part of that weight.", "The d shell of Sc is wide enough to take in part of the neighbours' states, so its weight in the filled states and at the Fermi level can be too high.", "These states are calculated without spin–orbit coupling, which would split Sn 5p.", "The remaining notes are on the crystal's structure and ground state.", "r²SCAN puts the magnetic metals Cr, Fe and Co too low in energy beside many of their compounds, so one that has been made can seem unstable, most of all where that element is among its competing phases.", "r²SCAN can give a metal moments that are too large, or that the real one lacks, and can choose the wrong order."], "caution": "The crystal's structure or ground state is in some doubt; see the notes after the results.", "values": {"filled_shells": {"Sc 3d": {"electrons_per_atom": 2.0, "centre_eV": -2.09, "lower_mark_eV": -5.6, "upper_mark_eV": -0.4}, "Co 3d": {"electrons_per_atom": 8.0, "centre_eV": -2.04, "lower_mark_eV": -3.3, "upper_mark_eV": -1.0}, "Sn 5s": {"electrons_per_atom": 1.4, "centre_eV": -8.29, "lower_mark_eV": -9.9, "upper_mark_eV": -4.9}, "Sn 5p": {"electrons_per_atom": 3.1, "centre_eV": -3.32, "lower_mark_eV": -6.0, "upper_mark_eV": -1.3}}, "states_at_the_fermi_level_per_eV_per_atom": 0.31, "mean_states_per_eV_per_atom_in_ranges_from_the_fermi_level": {"−1.5 to 0 eV": 0.64, "−0.3 to 0 eV": 0.42, "0 to 0.3 eV": 0.49, "0 to 1.5 eV": 0.8}, "shares_at_the_fermi_level_percent": {"Sc 3d": 62, "Sn 5p": 14, "Co 3d": 14, "Sn 5s": 1, "the rest": 9}, "states_at_the_fermi_level_per_eV_per_atom_of_its_element": {"Sc 3d": 0.48, "Co 3d": 0.22, "Sn 5s": 0.008, "Sn 5p": 0.11}}, "structure": {"origin_choice": 2, "cell": {"a": 4.393, "c": 20.979}, "sites": [["Sc", "8e", 0, 0.25, 0.0569], ["Co", "4a", 0, 0.75, 0.125], ["Sn", "8e", 0, 0.25, 0.196]], "relaxed_in": "r²SCAN", "starting_structure": "a calculated one from the Alexandria database"}, "ground_state": {"method": "r²SCAN", "program": "our DFT code", "energy_above_hull_meV_per_atom": 69, "magnetic_order": "ferromagnetic"}, "notes_on_the_results": {"notes": ["Within 1.5 eV of the Fermi level the density of states, per eV and atom and averaged over about 0.1 eV, is highest (1.27) at −1.20 eV. Within 1.5 eV of the Fermi level it is lowest (0.24) at −0.55 eV.", "The remaining notes are on the crystal's structure and ground state.", "Another structure of this formula, one built by analogy with a form of Sc₂CoSi₂, in space group C2/m, lies 10 meV per atom below the crystal."]}, "run_times": {"this_property": ["Our DFT code, r²SCAN single point with density of states (10 atoms, 8×8×8 k-mesh, 15×15×15 k-mesh for the density of states, spin-polarised): 86 s on 16 vCPUs (Intel Xeon)."]}}